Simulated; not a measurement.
{"material": "TiN(001) on TaN-ended TaN(11−21) (ε-TaN structure)", "family": "metal films on conducting carbides and nitrides", "design": {"metal": "TiN(001)", "substrate": "epsilon-TaN(11-21):TaN"}, "interface": "TiN(001) on TaN-ended TaN(11−21) (ε-TaN structure)", "metal_structure": "rock salt", "model": "A clean film on a clean face, at 0 K. It is strained to a common cell with at least six of its atoms to a layer, and never to a smaller one or a multiple of that, even where the two lattices match, so it usually meets the face at many different sites. The work of adhesion is the work to part them, or twice the metal's surface energy if that is less. The contact angle follows from it by the Young–Dupré equation.", "method": "r²SCAN+rVV10 with PAW at 450 eV, in the DFT code. The learned potential PET-MAD searched for the face's reconstruction and the film's placing, and DFT relaxed the lowest that it found, with the ceramic's lower half held and the film's outer layers rigid. There is no dipole correction. Each material's crystal and surface energy, and an insulator's band edges, were calculated once beforehand, and aren't among this design's timed runs.", "check_against_measurements": {"summary": "The work of adhesion was compared with published wetting, mostly read at second hand (Samsonov 1980, Xiao 1996, Nicholas 1998, Frage 2002, and others). Nearly all is of liquid drops, whose works were divided by 0.78, the median ratio of the liquids' measured tensions to the calculated surface energies. Only six pairs on these crystals were scored, too few for a verdict. Changes between Ag, Cu, Co and Ni on TiN were 0.89 J/m² off, against 1.68 for predicting none. The one change of substrate was 2.7 J/m² off, against a single doubtful angle for Co on ZrN, so the least change is supported only for a change of metal. On TiN and TiC, Ag, Cu, Co and Sn came out 0.5 to 1.2 J/m² too high. Pairs that reacted in the laboratory or were disputed were left out, though some are allowed here, such as Co on TiC. The angle was not scored, and the height is unchecked. Those six are all on the rock salt structure. Two that were found later, Cu on Mo₂C and Ag on Ti₂SnC, were missed by 0.1 and 0.2 J/m². The second was calculated to wet fully, so its value is just twice silver's surface energy. The other structures are unchecked, as are films of Sb, Bi and compounds.", "properties": {"work of adhesion": {"bar": "missed, with an error in a change of 1.30 J/m² where at most 0.45 was allowed, on 4 independent changes where 8 were needed", "least_change_taken_as_resolved": "1.5 J/m²"}}}, "warnings": ["This face's ending names its highest atoms, or an ionic crystal's highest cation, which needn't make up its whole outer plane.", "The film is perfectly ordered, and none of its elements is let gather at a face. Its contact angle is only formal."], "work_of_adhesion_J_per_m2": 2.59, "work_to_part_J_per_m2": 2.59, "work_to_part_before_sides_relax_J_per_m2": 3.58, "work_to_part_by_PET_MAD_J_per_m2": 1.82, "given_back_as_sides_relax_J_per_m2": {"film": 0.64, "ceramic": 0.35}, "contact_angle_degrees": 63, "metal_surface_energy_J_per_m2": 1.78, "ceramic_surface_energy_mean_of_both_faces_J_per_m2": 3.29, "first_layer_above_highest_ceramic_atom_angstrom": 2.17, "first_layer_to_nearest_ceramic_atom": {"N–Ta": {"least_angstrom": 2.16, "mean_angstrom": 2.75, "film_atoms": 8, "film_atoms_near_the_least": 4, "near_means_within_angstrom": 0.35}, "N–N": {"least_angstrom": 2.78, "mean_angstrom": 2.9, "film_atoms": 8, "film_atoms_near_the_least": 8, "near_means_within_angstrom": 0.35}, "Ti–Ta": {"least_angstrom": 2.66, "mean_angstrom": 2.92, "film_atoms": 8, "film_atoms_near_the_least": 6, "near_means_within_angstrom": 0.35}, "Ti–N": {"least_angstrom": 2.21, "mean_angstrom": 2.79, "film_atoms": 8, "film_atoms_near_the_least": 4, "near_means_within_angstrom": 0.35}}, "in_the_top_angstrom_of_a_cell_of_the_bare_face": "3 N and 3 Ta", "area_angstrom2": 70.0, "film_principal_strains": [0.0455, -0.0623], "angle_as_laid_between_film_shortest_in_plane_bond_and_face_shortest_repeat_degrees": 33.9, "k_mesh": [4, 2, 1], "crystals": ["TaN is indexed in P-62m, with a = 5.189 Å, c = 2.904 Å, as DFT relaxed it. It started from the Crystallography Open Database's entry 2106407, which PET-MAD relaxed first."], "structure_relaxed_by_PET_MAD": {"cell_angstrom": [[5.946, 0.0, 0.0], [-1.691, 11.772, 0.0], [0.0, 0.0, 28.607]], "elements": ["Ta", "Ta", "N", "N", "N", "N", "N", "N", "Ta", "Ta", "Ta", "Ta", "Ta", "Ta", "N", "N", "N", "N", "N", "N", "Ta", "Ta", "Ta", "Ta", "Ta", "Ta", "N", "N", "N", "N", "N", "N", "Ta", "Ta", "Ta", "Ta", "Ta", "Ta", "N", "N", "N", "N", "N", "N", "Ta", "Ta", "Ta", "Ta", "Ta", "Ta", "N", "N", "N", "N", "N", "N", "Ta", "Ta", "Ta", "Ta", "Ti", "Ti", "Ti", "Ti", "Ti", "Ti", "Ti", "Ti", "N", "N", "N", "N", "N", "N", "N", "N", "Ti", "Ti", "Ti", "Ti", "Ti", "Ti", "Ti", "Ti", "N", "N", "N", "N", "N", "N", "N", "N", "Ti", "Ti", "Ti", "Ti", "Ti", "Ti", "Ti", "Ti", "N", "N", "N", "N", "N", "N", "N", "N", "Ti", "Ti", "Ti", "Ti", "Ti", "Ti", "Ti", "Ti", "N", "N", "N", "N", "N", "N", "N", "N"], "positions_angstrom": [[4.178, 4.462, 6.257], [3.333, 10.348, 6.257], [1.261, 1.68, 6.33], [0.416, 7.566, 6.33], [4.218, 2.735, 5.5], [3.372, 8.621, 5.5], [3.668, 0.062, 6.574], [2.823, 5.948, 6.574], [5.208, 1.657, 6.729], [4.363, 7.543, 6.729], [0.792, 5.702, 6.825], [-0.053, 11.588, 6.825], [2.24, 2.652, 7.735], [1.394, 8.538, 7.735], [5.058, 5.81, 8.11], [4.213, 11.696, 8.11], [4.017, 1.968, 8.535], [3.172, 7.854, 8.535], [1.384, 4.321, 8.486], [0.539, 10.207, 8.486], [5.268, 3.783, 8.735], [4.422, 9.669, 8.735], [3.004, 5.746, 8.731], [2.158, 11.632, 8.731], [0.846, 0.976, 9.685], [0.0, 6.862, 9.685], [3.65, 4.225, 10.12], [2.84, 10.134, 10.183], [2.588, 0.338, 10.438], [1.772, 6.253, 10.457], [-0.028, 2.623, 10.451], [-0.847, 8.491, 10.462], [1.578, 4.087, 10.658], [0.744, 9.955, 10.662], [3.782, 2.143, 10.65], [2.999, 8.025, 10.681], [4.562, 5.192, 11.672], [3.644, 11.168, 11.791], [2.227, 2.616, 12.114], [1.439, 8.488, 12.142], [0.428, 4.586, 12.359], [-0.484, 10.389, 12.329], [4.34, 1.101, 12.351], [3.681, 6.873, 12.378], [0.119, 2.433, 12.596], [-0.685, 8.298, 12.626], [2.293, 0.481, 12.597], [1.613, 6.365, 12.63], [3.26, 3.614, 13.626], [2.163, 9.612, 13.674], [0.503, 0.708, 13.701], [0.09, 6.798, 13.961], [5.049, 2.928, 14.454], [3.847, 8.729, 14.377], [2.424, 5.296, 14.42], [1.114, 11.246, 14.435], [0.372, 4.617, 14.49], [-0.949, 10.568, 14.466], [4.461, 0.839, 14.472], [4.094, 6.583, 14.503], [6.334, 8.572, 16.767], [6.563, 11.502, 16.635], [6.702, 14.367, 16.76], [6.85, 17.221, 16.607], [9.291, 8.667, 16.52], [9.511, 11.472, 16.879], [3.737, 14.406, 16.612], [3.888, 17.291, 16.892], [4.937, 10.041, 16.608], [5.16, 12.961, 16.742], [5.285, 15.836, 16.586], [7.383, 7.002, 16.783], [7.858, 9.975, 16.772], [8.13, 12.927, 16.605], [8.272, 15.819, 16.856], [4.375, 6.998, 16.615], [4.434, 7.051, 18.86], [4.826, 9.989, 18.829], [5.124, 12.928, 18.842], [5.375, 15.848, 18.842], [7.41, 6.999, 18.864], [7.822, 9.995, 18.867], [8.091, 12.923, 18.841], [8.346, 15.844, 18.88], [6.15, 8.526, 18.808], [6.466, 11.456, 18.827], [6.735, 14.385, 18.83], [7.038, 17.328, 18.838], [9.112, 8.517, 18.798], [9.442, 11.465, 18.905], [3.765, 14.384, 18.829], [4.057, 17.322, 18.909], [6.113, 8.508, 20.994], [6.434, 11.45, 20.994], [6.754, 14.394, 20.994], [7.075, 17.336, 20.994], [9.087, 8.508, 20.994], [9.407, 11.45, 20.994], [3.781, 14.394, 20.994], [4.102, 17.336, 20.994], [4.787, 9.979, 20.994], [5.108, 12.922, 20.994], [5.428, 15.865, 20.994], [7.44, 7.036, 20.994], [7.76, 9.979, 20.994], [8.081, 12.922, 20.994], [8.401, 15.865, 20.994], [4.466, 7.036, 20.994], [4.466, 7.036, 23.107], [4.787, 9.979, 23.107], [5.108, 12.922, 23.107], [5.428, 15.865, 23.107], [7.44, 7.036, 23.107], [7.76, 9.979, 23.107], [8.081, 12.922, 23.107], [8.401, 15.865, 23.107], [6.113, 8.508, 23.107], [6.434, 11.45, 23.107], [6.754, 14.394, 23.107], [7.075, 17.336, 23.107], [9.087, 8.508, 23.107], [9.407, 11.45, 23.107], [3.781, 14.394, 23.107], [4.102, 17.336, 23.107]]}, "structure_relaxed_by_DFT": {"cell_angstrom": [[5.946, 0.0, 0.0], [-1.691, 11.772, 0.0], [0.0, 0.0, 28.607]], "elements": ["Ta", "Ta", "N", "N", "N", "N", "N", "N", "Ta", "Ta", "Ta", "Ta", "Ta", "Ta", "N", "N", "N", "N", "N", "N", "Ta", "Ta", "Ta", "Ta", "Ta", "Ta", "N", "N", "N", "N", "N", "N", "Ta", "Ta", "Ta", "Ta", "Ta", "Ta", "N", "N", "N", "N", "N", "N", "Ta", "Ta", "Ta", "Ta", "Ta", "Ta", "N", "N", "N", "N", "N", "N", "Ta", "Ta", "Ta", "Ta", "Ti", "Ti", "Ti", "Ti", "Ti", "Ti", "Ti", "Ti", "N", "N", "N", "N", "N", "N", "N", "N", "Ti", "Ti", "Ti", "Ti", "Ti", "Ti", "Ti", "Ti", "N", "N", "N", "N", "N", "N", "N", "N", "Ti", "Ti", "Ti", "Ti", "Ti", "Ti", "Ti", "Ti", "N", "N", "N", "N", "N", "N", "N", "N", "Ti", "Ti", "Ti", "Ti", "Ti", "Ti", "Ti", "Ti", "N", "N", "N", "N", "N", "N", "N", "N"], "positions_angstrom": [[4.178, 4.462, 6.257], [3.333, 10.348, 6.257], [1.261, 1.68, 6.33], [0.416, 7.566, 6.33], [4.218, 2.735, 5.5], [3.372, 8.621, 5.5], [3.668, 0.062, 6.574], [2.823, 5.948, 6.574], [5.208, 1.657, 6.729], [4.363, 7.543, 6.729], [0.792, 5.702, 6.825], [-0.053, 11.588, 6.825], [2.24, 2.652, 7.735], [1.394, 8.538, 7.735], [5.058, 5.81, 8.11], [4.213, 11.696, 8.11], [4.017, 1.968, 8.535], [3.172, 7.854, 8.535], [1.384, 4.321, 8.486], [0.539, 10.207, 8.486], [5.268, 3.783, 8.735], [4.422, 9.669, 8.735], [3.004, 5.746, 8.731], [2.158, 11.632, 8.731], [0.846, 0.976, 9.685], [0.0, 6.862, 9.685], [3.659, 4.219, 10.114], [2.796, 10.098, 10.116], [2.602, 0.341, 10.451], [1.778, 6.235, 10.456], [-0.02, 2.625, 10.468], [-0.861, 8.502, 10.472], [1.584, 4.079, 10.661], [0.718, 9.967, 10.657], [3.804, 2.13, 10.667], [2.983, 8.012, 10.667], [4.583, 5.219, 11.637], [3.641, 11.129, 11.661], [2.256, 2.599, 12.119], [1.41, 8.469, 12.11], [0.432, 4.578, 12.349], [-0.516, 10.436, 12.33], [4.415, 1.035, 12.342], [3.685, 6.894, 12.345], [0.139, 2.407, 12.598], [-0.681, 8.31, 12.611], [2.3, 0.484, 12.595], [1.615, 6.365, 12.61], [3.261, 3.636, 13.626], [2.171, 9.578, 13.65], [0.629, 0.822, 13.861], [0.058, 6.764, 13.925], [5.051, 2.945, 14.41], [3.929, 8.789, 14.323], [2.411, 5.344, 14.385], [1.184, 11.259, 14.386], [0.401, 4.62, 14.486], [-0.895, 10.609, 14.455], [4.5, 0.866, 14.467], [4.057, 6.648, 14.48], [6.39, 8.689, 16.654], [6.587, 11.591, 16.58], [6.686, 14.412, 16.604], [6.834, 17.279, 16.585], [9.285, 8.695, 16.447], [9.496, 11.498, 16.85], [3.736, 14.451, 16.576], [3.889, 17.366, 16.837], [4.938, 10.095, 16.582], [5.158, 13.011, 16.756], [5.269, 15.901, 16.576], [7.333, 7.043, 16.761], [7.881, 10.056, 16.774], [8.154, 12.986, 16.564], [8.273, 15.882, 16.806], [4.3, 7.015, 16.592], [4.367, 7.063, 18.747], [4.859, 10.063, 18.761], [5.134, 13.006, 18.821], [5.38, 15.92, 18.741], [7.436, 7.112, 18.802], [7.811, 10.049, 18.845], [8.086, 12.985, 18.75], [8.32, 15.88, 18.826], [6.14, 8.59, 18.741], [6.461, 11.521, 18.787], [6.728, 14.448, 18.755], [7.024, 17.384, 18.794], [9.11, 8.582, 18.784], [9.436, 11.523, 18.863], [3.763, 14.45, 18.784], [4.054, 17.389, 18.852], [6.108, 8.571, 20.946], [6.429, 11.514, 20.946], [6.75, 14.457, 20.946], [7.07, 17.4, 20.946], [9.082, 8.571, 20.946], [9.402, 11.514, 20.946], [3.776, 14.457, 20.946], [4.097, 17.4, 20.946], [4.782, 10.042, 20.946], [5.103, 12.986, 20.946], [5.423, 15.928, 20.946], [7.435, 7.1, 20.946], [7.755, 10.042, 20.946], [8.076, 12.986, 20.946], [8.396, 15.928, 20.946], [4.462, 7.1, 20.946], [4.462, 7.1, 23.059], [4.782, 10.042, 23.059], [5.103, 12.986, 23.059], [5.423, 15.929, 23.059], [7.435, 7.1, 23.059], [7.755, 10.042, 23.059], [8.076, 12.986, 23.059], [8.396, 15.929, 23.059], [6.108, 8.571, 23.059], [6.429, 11.514, 23.059], [6.75, 14.457, 23.059], [7.07, 17.4, 23.059], [9.082, 8.571, 23.059], [9.402, 11.514, 23.059], [3.776, 14.457, 23.059], [4.097, 17.4, 23.059]]}, "run_times": ["search of a film's placings with PET-MAD (124 atoms): 113 s on 16 vCPUs (AMD EPYC).", "r²SCAN+rVV10 relaxation of a slab, 5 runs (60 to 124 atoms): 41 to 340 s each on 16 vCPUs (AMD EPYC, Intel Xeon)."]}